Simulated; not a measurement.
{"formula": "Sr2TiSnO6", "space_group": "Fm-3m", "property": "Bader charges", "method": {"name": "r²SCAN, with Bader's analysis of the density", "program": "our DFT code", "known_error": "In our tests on over 100 crystals, our DFT code's and VASP's mean charges of an element differed by 0.01 e in the median, and by about 0.3 e at most, in perchlorates, where our DFT code's match a calculation with all the electrons."}, "notes": ["A Bader charge is not an oxidation state: in a salt it's usually smaller, and in an alloy it also counts how the atoms share the space.", "Our own script averages the atoms' charges, and gives any maximum of the density on a bond between two like atoms of a non-metal or metalloid to those atoms.", "The values leave out spin–orbit coupling.", "The remaining notes are on the crystal's structure and ground state.", "In a wide-gap oxide of Ti, V, Nb, Ta, Mo or W, the gap in r²SCAN is typically 0 to 15% below the measured edge of absorption, by our tests."], "values": {"mean_charges_e": {"Sr": 1.64, "Ti": 2.36, "Sn": 2.59, "O": -1.37}, "mean_basin_volumes_Å3": {"Sr": 16.1, "Ti": 6.6, "Sn": 9.2, "O": 13.1}}, "structure": {"cell": {"a": 7.968}, "sites": [["Sr", "8c", 0.25, 0.25, 0.25], ["Ti", "4a", 0, 0, 0], ["Sn", "4b", 0.5, 0.5, 0.5], ["O", "24e", 0.2445, 0, 0]], "relaxed_in": "r²SCAN", "starting_structure": "a calculated one from the Materials Project"}, "ground_state": {"method": "r²SCAN", "program": "our DFT code", "energy_above_hull_meV_per_atom": 16, "magnetic_order": "none"}, "run_times": {"this_property": ["Our DFT code, r²SCAN single point with Bader charges (10 atoms, 7×7×7 k-mesh): 8 s on 4 vCPUs (AMD EPYC)."]}}